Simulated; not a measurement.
{"formula": "RbCuS", "space_group": "Pnma", "property": "band gap", "method": {"name": "HSE06, without phonons or spin–orbit coupling, but for the values that name the coupling", "program": "dft", "known_error": "In our tests on 80 compounds of Cu or Ag, HSE06 missed the measured gap by 0.35 eV on average, and was usually too narrow."}, "caution": "The crystal's structure or ground state is in some doubt; see the notes after the results.", "structure": {"cell": {"a": 11.199, "b": 5.297, "c": 6.427}, "sites": [["Rb", "4c", 0.1579, 0.25, 0.4817], ["Cu", "4a", 0, 0, 0], ["S", "4c", 0.4178, 0.25, 0.718]], "relaxed_in": "r²SCAN+rVV10", "starting_structure": "a calculated one, made by putting other elements into a structure from the Materials Project or the Crystallography Open Database and relaxing it with the learned potential PET-OMat"}, "values": {"band_gap_eV": 2.95, "gap_type": "direct", "valence_top_at": "Γ", "conduction_bottom_at": "Γ", "least_direct_gap_eV": 2.95, "band_gap_with_spin_orbit_eV": 2.95}, "ground_state": {"method": "r²SCAN+rVV10", "program": "dft", "energy_above_hull_meV_per_atom": 29, "band_gap_eV": 1.88, "magnetic_order": "none"}, "notes_on_the_results": {"notes": ["Spin–orbit coupling doesn't change the gap in r²SCAN on this structure, and so is taken not to change HSE06's.", "The remaining notes are on the crystal's structure and ground state.", "The crystal lies 29 meV per atom above another structure of this formula, one from OQMD in space group Cmcm."]}, "run_times": {"this_property": ["HSE06 single point with band energies (12 atoms, 30 k-points, bands at 2 k-points): 49 s on 16 vCPUs (Intel Xeon).", "r²SCAN single point, 2 runs (12 atoms): 15 s (24 k-points) and 22 s (108 k-points) on 4 vCPUs (Intel Xeon).", "r²SCAN single point with band energies (12 atoms, 24 k-points, bands at 54 k-points): 20 s on 16 vCPUs (Intel Xeon).", "r²SCAN single point with band energies (12 atoms, 24 k-points, bands at 4 k-points): 24 s on 4 vCPUs (Intel Xeon).", "r²SCAN+SOC single point with band energies (12 atoms, 24 k-points, with a search for the band edges over many further k-points): 8 s on 16 vCPUs (AMD EPYC).", "Together these used 25 vCPU-minutes.", "Of these, the runs added for a study of the band edges with spin–orbit coupling (methods run: r²SCAN, r²SCAN+SOC) used 12 vCPU-minutes.", "A calculation may also rest on runs that weren't added for it."]}}